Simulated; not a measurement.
{"formula": "Sr2Mg12Zn7", "space_group": "P-6", "property": "vacancy", "of": {"defect": "Sr vacancy", "site": ["Sr", "1a", 0, 0, 0], "ends_as": "another defect, in which one Mg atom has moved into the empty site", "charge": 0}, "method": {"name": "r²SCAN supercell, relaxed in a fixed cell", "program": "dft", "known_error": "In 25 pure metals the vacancy's energy was 0.3 eV from the measured one on average and up to 1.1 eV off; no alloy or metallic compound was checked, and of magnetic compounds only two oxides, whose O vacancies were 0.3 and 0.9 eV too high."}, "notes": ["It is in a supercell of 63 atoms that repeats every 11.2 Å.", "Its cell was run without spin, so no moment was looked for.", "In the compound the chemical potential of Sr is at most its element's, and wherever it is lower, the vacancy costs less by as much.", "An element's sites are numbered in the order in which the structure lists them."], "structure": {"cell": {"a": 11.196, "c": 4.252}, "sites": [["Sr", "1a", 0, 0, 0], ["Sr", "1d", "1/3", "2/3", 0.5], ["Mg", "3j", 0.0987, 0.3828, 0], ["Mg", "3j", 0.3885, 0.2112, 0], ["Mg", "3k", 0.0486, 0.7617, 0.5], ["Mg", "3k", 0.5434, 0.115, 0.5], ["Zn", "1e", "2/3", "1/3", 0], ["Zn", "3j", 0.0746, 0.6138, 0], ["Zn", "3k", 0.2491, 0.0399, 0.5]], "relaxed_in": "r²SCAN", "starting_structure": "a calculated one from the Alexandria database"}, "values": {"formation_energy_with_its_atom_put_in_its_element_eV": 1.98, "the_same_with_no_atom_moved_eV": 2.97, "element_as": "fcc Sr (space group Fm-3m, ferromagnetic in r²SCAN, unlike the real metal; the moments lower that metal by about 8 meV per Sr atom)", "change_of_net_moment_muB": null}, "ground_state": {"method": "r²SCAN", "program": "dft", "energy_above_hull_meV_per_atom": 23, "magnetic_order": "none"}, "notes_on_the_results": {"notes": ["Of the sites that DFT relaxed, the cheapest is Sr1. The energy with no atom moved is rough, since it adds the gain by relaxing as found on the relaxation's coarser k-points.", "Relaxing moves the nearest atoms: 6 Zn by 0.11 Å inwards on average; 12 Mg by between 3.73 Å inwards and 0.34 Å outwards. One Mg atom has left its own site and ends in the empty one. The distances that shorten by 0.4 Å or more, to under 3.6 Å, are 2 Zn–Zn from 4.67 to 2.64 Å, 1 Zn–Zn from 4.05 to 2.65 Å, 2 Mg–Zn from 5.03 to 2.96 Å, 1 Mg–Zn from 4.58 to 3.02 Å, 2 Mg–Zn from 5.24 to 3.22 Å, 2 Mg–Zn from 6.43 to 3.26 Å and 4 more, which may include new bonds. One further Zn atom moves by 2.7 Å.", "The final run's finer k-points lowered the vacancy's energy by 0.11 eV, which is included. A learned potential (PET-OMat) gave DFT its first guesses. It also pushed the atoms around this vacancy to look for other minima, and the lowest that it reached in that way led DFT to a higher form. The potential also relaxed nearby atoms of other elements into the empty site. Only its lowest result was a further starting structure for DFT, with one Mg moved in from 3.8 Å away. That led to the lowest form. A form with the site still empty could persist behind a barrier, which wasn't calculated. Such a starting structure might lower another site too. Such a search can miss a still lower form. Also relaxed: Sr2 from its first guess, 0.83 eV higher (its largest move is Mg's 0.14 Å); Sr1 from its first guess, 0.95 eV higher (its largest move is Mg's 0.08 Å); Sr2 from a pushed guess, 1.14 eV higher (its largest move is Zn's 2.22 Å and its shortest new contact is Zn–Zn at 2.60 Å); Sr1 from a pushed guess, 1.15 eV higher. Part of that comparison is only on the relaxation's coarser k-points."]}, "run_times": {"this_property": ["The learned potential PET-OMat, relaxations of a supercell with a vacancy (62 atoms, 2 defect positions): 41 s on 16 vCPUs (AMD EPYC).", "r²SCAN relaxation in a fixed cell, 4 runs (62 atoms, 3×3×3 k-mesh): from 36 s (3 steps) to 2.4 min (7 steps) on 16 vCPUs (AMD EPYC), summing to 5.4 min.", "r²SCAN single point, 4 runs: from 21 s (21 atoms, 405 k-points) to 72 s (62 atoms, 135 k-points) on 16 vCPUs (AMD EPYC), summing to 2.5 min.", "r²SCAN single point (21 atoms, 81 k-points): 28 s on 4 vCPUs (AMD EPYC).", "r²SCAN relaxation in a fixed cell, 2 runs (3×3×3 k-mesh): 86 s (63 atoms, 4 steps) and 4.8 min (62 atoms, 5 steps) on 16 vCPUs (Intel Xeon).", "r²SCAN single point (62 atoms, 135 k-points): 8.8 min on 16 vCPUs (Intel Xeon).", "Together these used 6.4 vCPU-hours.", "Its runs, timed or not, include those on the perfect crystal, but not any shared ones behind its element's energy.", "Besides those, the learned potential PET-OMat, relaxations with an atom of another element moved into the empty site: 6 min on 16 vCPUs (AMD EPYC), for 64 vacancies at once."]}}